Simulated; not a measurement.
{"formula": "C9H12N2O5", "space_group": "P2_1", "property": "orbital make-up of the electronic states", "method": {"name": "r²SCAN+rVV10, with Löwdin's projections of the states", "program": "our DFT code", "known_error": "In our tests on 61 crystals, our DFT code and VASP agreed within 0.05 eV on a centre and 1 point on a share nine times in ten, but another choice of orbitals often changes a share by 10 to 60% of itself, and typically moves a centre by 0.1 eV, or by 0.3 for an early metal's d and 0.7 for a metal's p."}, "notes": ["Our DFT code projects the states on free atoms' orbitals, made orthogonal by Löwdin's method, and our own script averages over energy, so counts and shares are approximate.", "A shell's centre is the mean energy of the middle 80% of its filled states, over all its element's atoms, and its marks are the means around their 10% and 90% points. Its count includes its share of the bonds, so a formally empty shell has one too.", "What a shell has below the lowest energy that is counted, as in the 2s bands of N, O and F, is left out, so its count can be short.", "Energies are from the valence-band top, and states are counted down to −12 eV. A shell may have gaps between its marks, so its centre is a mean and needn't be a level. Weight in a distant band can pull a mark far out, and the centre too.", "The shares of the highest filled and the lowest empty state are means over any states that are degenerate with them. Those within 0.3 eV can differ, since a flatter band nearby can outweigh that state.", "The rest of the states lies in shells that aren't named, such as most elements' outer s, or in no orbital, as between the atoms.", "The remaining notes are on the crystal's structure and ground state.", "In a crystal of molecules, the gap in r²SCAN+rVV10 was typically 35 to 45% narrower than by G₀W₀ in our tests."], "structure": {"cell": {"a": 6.117, "b": 5.234, "c": 15.422, "beta": 101.76}, "sites": [["C", "2a", 0.0165, 0, 0.1189], ["C", "2a", 0.0913, 0.6388, 0.6403], ["C", "2a", 0.1576, 0.3023, 0.7611], ["C", "2a", 0.1674, 0.8372, 0.5944], ["C", "2a", 0.185, 0.357, 0.8609], ["C", "2a", 0.2344, 0.5184, 0.7105], ["C", "2a", 0.389, 0.913, 0.6198], ["C", "2a", 0.4573, 0.5968, 0.7331], ["C", "2a", 0.4638, 0.2941, 0.3116], ["H", "2a", 0.0154, 0.7512, 0.2675], ["H", "2a", 0.0807, 0.0766, 0.3794], ["H", "2a", 0.0564, 0.9324, 0.5405], ["H", "2a", 0.2038, 0.1387, 0.9753], ["H", "2a", 0.1086, 0.9732, 0.883], ["H", "2a", 0.2594, 0.1337, 0.7548], ["H", "2a", 0.2628, 0.6126, 0.0664], ["H", "2a", 0.333, 0.475, 0.8839], ["H", "2a", 0.2735, 0.3468, 0.1085], ["H", "2a", 0.2916, 0.3546, 0.294], ["H", "2a", 0.3822, 0.044, 0.9124], ["H", "2a", 0.4288, 0.0017, 0.2135], ["O", "2a", 0.0538, 0.2161, 0.1547], ["O", "2a", 0.1329, 0.8974, 0.0704], ["O", "2a", 0.3399, 0.2356, 0.5158], ["O", "2a", 0.3341, 0.6945, 0.3992], ["O", "2a", 0.3486, 0.4527, 0.0706], ["N", "2a", 0.2208, 0.1142, 0.911], ["N", "2a", 0.4708, 0.1283, 0.5755]], "relaxed_in": "r²SCAN+rVV10", "starting_structure": "a measured one from the Crystallography Open Database"}, "values": {"filled_shells": {"C 2p": {"electrons_per_atom": 2.7, "centre_eV": -4.41, "lower_mark_eV": -9.2, "upper_mark_eV": -0.5}, "H 1s": {"electrons_per_atom": 0.6, "centre_eV": -5.67, "lower_mark_eV": -9.3, "upper_mark_eV": -2.5}, "O 2p": {"electrons_per_atom": 4.7, "centre_eV": -2.92, "lower_mark_eV": -7.4, "upper_mark_eV": -0.5}, "N 2p": {"electrons_per_atom": 3.0, "centre_eV": -7.07, "lower_mark_eV": -9.2, "upper_mark_eV": -3.9}}, "shares_within_0.3_eV_of_the_valence_band_top_percent": {"C 2p": 71, "O 2p": 25, "H 1s": 2, "the rest": 1}, "shares_within_0.3_eV_of_the_conduction_band_bottom_percent": {"O 2p": 40, "C 2p": 31, "N 2p": 24, "H 1s": 1, "the rest": 3}, "shares_of_the_highest_filled_state_percent": {"C 2p": 65, "O 2p": 29, "H 1s": 3, "N 2p": 1, "the rest": 1}, "shares_of_the_lowest_empty_state_percent": {"O 2p": 39, "C 2p": 34, "N 2p": 23, "H 1s": 1, "the rest": 3}}, "ground_state": {"method": "r²SCAN+rVV10", "program": "our DFT code", "energy_above_hull_meV_per_atom": 265, "magnetic_order": "none"}, "notes_on_the_results": {"notes": ["The remaining notes are on the crystal's structure and ground state.", "Its volume ends 5% smaller than in the measured structure from which it began. The calculation leaves out thermal and zero-point expansion."]}, "run_times": {"this_property": ["Our DFT code, r²SCAN+rVV10 single point with density of states (56 atoms, 60 k-points, 396-point k-mesh for the density of states): 2.2 min on 16 vCPUs (AMD EPYC)."]}}